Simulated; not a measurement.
{"material": "SrTiO₃/YScO₃ on SrTiO₃(001)", "family": "junctions of perovskite oxides", "design": {"substrate": "SrTiO3", "face": "001", "first": "SrTiO3", "second": "YScO3"}, "junction": "SrTiO₃/YScO₃ on SrTiO₃(001)", "structure": "perovskite", "substrate": "SrTiO₃", "face": "(001)", "method": {"program": "dft", "version": "0.2.0 for most permittivities and relaxations of superlattices", "settings": "PAW at 520 eV. Each layer is relaxed in r²SCAN as a strained bulk crystal. Its band edges are those of a dielectric-dependent hybrid, which is PBE0 with its share of exact exchange set once to the inverse of the layer's electronic permittivity in r²SCAN. r²SCAN adds the shifts from a finer k-mesh and from spin–orbit coupling. The potentials at the atoms of an r²SCAN superlattice line up the two layers, whose middles are held while the interfaces relax, and the barriers are the mean of its two interfaces'."}, "check_against_measurements": {"summary": "The barrier for holes was compared with five measured junctions (Schafranek et al., 2011; Treske et al., 2015; Baniecki et al., 2017; Kim et al., 2019; Hoffmann et al., 2026), which are too few for a verdict. Two of the five are photoemission values that their authors think 0.3 and 0.4 eV too small, and two more junctions were left out since laboratories disagree. Its mean error was 0.58 eV in a value, more than the measured values' mean size of 0.34 eV, and 0.43 eV in a change between two junctions, which beats predicting no change (0.73 eV) only through one of the five. Two barriers calculated as 1.1 eV were measured as 0.16 and 0.30 eV, and one calculated as −0.54 eV as 0.15 eV. HSE06, which hadn't been chosen beforehand, did better on the same five, with 0.37 eV in a value and 0.16 eV in a change. The barrier for electrons did worse than predicting no change, with a mean error of 1.2 eV on six junctions, whose values were derived from valence offsets and gaps, or from tunnelling fits that their authors call underestimates (Kim et al., 2017 and 2019; Cho et al., 2021). Alloys and the gaps are unchecked.", "properties": {"barrier for holes": {"bar": "missed, with too few cases, an error in a change of 0.43 eV, against a bar of 0.35 and 0.73 for predicting no change, and an error in a value of 0.58 eV, against a bar of 0.17", "least_change_taken_as_resolved": "0.75 eV"}}, "failed": {"barrier for electrons": "an error in a change of 0.83 eV, against a bar of 0.13 and 0.27 for predicting no change"}}, "warnings": "An alloy is one small ordered cell, the interfaces are undoped, and the atoms don't vibrate. Whether a layer could be grown, or would relax its strain, separate or take another structure, is untested. Each bulk layer keeps a centre of inversion, so a ferroelectric is calculated unpolarised. The superlattice's free planes can polarise. In five junctions with a titanate, barring their moves in the plane changed the r²SCAN line-up by up to 0.05 eV. Relaxed in the DFT code's r²SCAN, eleven alloys' lattice constants lay from 0.1% below to 0.8% above the interpolated ones, so an alloy's strains can be out by that much. Two B cations in equal amounts are in rock-salt order, whose gap may be far from a random alloy's. The layers share an AO plane at one interface and a BO₂ plane at the other, and the barriers are the mean of the two. Those planes leave no charge even where the cations' valences differ, so any electron gas is left out.", "definitions": "The barrier for electrons is the second layer's conduction edge less the first's, and that for holes is the first's valence edge less the second's. Of the four methods, the last is the result, and the only one that the check against measurements speaks of. The substrate only sets the lattice in the plane. Strain is positive under tension, against a lattice that in an alloy is interpolated linearly between calculated ones.", "barriers_from_the_first_layer_into_the_second_eV": {"r²SCAN": {"electrons": 2.716, "holes": -0.007}, "HSE06": {"electrons": 2.889, "holes": 0.02}, "dielectric-dependent hybrid": {"electrons": 3.066, "holes": 0.32}, "that hybrid with spin–orbit coupling": {"electrons": 3.074, "holes": 0.315}}, "calculated_alignment": "straddling (type I)", "layers": [{"material": "SrTiO₃", "is_an_ordered_model_of_an_alloy": false, "strains_along_the_cell_vectors_in_the_plane_percent": [0.0, 0.0], "principal_strains_in_the_plane_percent": [0.0, 0.0], "strain_along_the_growth_percent": -0.07, "mean_bonds_A": {"Ti–O": 1.955}, "mean_B_O_B_angles_degrees": {"in the plane": 174.8, "across the plane": 172.7}, "electronic_permittivity_r2scan": 5.65, "share_of_exact_exchange": 0.177, "orbitals_of_the_edges_r2scan": {"valence": {"O 2p": 0.995, "Ti 3d": 0.005}, "conduction": {"Ti 3d": 1.0}}, "gap_eV": {"r²SCAN": 2.306, "HSE06": 3.384, "dielectric-dependent hybrid": 3.457, "that hybrid with spin–orbit coupling": 3.447}, "structure_before_relaxing_A": {"symbols": ["O", "O", "O", "O", "O", "O", "O", "O", "O", "O", "O", "O", "Ti", "Ti", "Ti", "Ti", "Sr", "Sr", "Sr", "Sr"], "cell": [[5.524, 0.0, 0.0], [0.0, 5.524, 0.0], [0.0, 0.0, 7.812]], "positions": [[1.2429, 1.5191, -0.195303], [4.0049, 1.2429, 0.195303], [1.5191, 4.2811, -0.195303], [4.2811, 4.0049, 0.195303], [0.276196, 0.0, 1.953], [2.485804, 2.762, 1.953], [1.2429, 1.5191, 4.101303], [4.0049, 1.2429, 3.710697], [1.5191, 4.2811, 4.101303], [4.2811, 4.0049, 3.710697], [-0.276196, 0.0, 5.859], [3.038196, 2.762, 5.859], [0.0, 0.0, 0.0], [2.762, 2.762, 0.0], [0.0, 0.0, 3.906], [2.762, 2.762, 3.906], [2.762, 0.0, 1.953], [0.0, 2.762, 1.953], [2.762, 0.0, 5.859], [0.0, 2.762, 5.859]]}, "structure_after_relaxing_A": {"symbols": ["O", "O", "O", "O", "O", "O", "O", "O", "O", "O", "O", "O", "Ti", "Ti", "Ti", "Ti", "Sr", "Sr", "Sr", "Sr"], "cell": [[5.524, 0.0, 0.0], [0.0, 5.524, 0.0], [0.0, 0.0, 7.806598]], "positions": [[1.380011, 1.382032, 7.718395], [4.142011, 1.379968, 0.088204], [1.381989, 4.144032, 7.718395], [4.143989, 4.141968, 0.088204], [0.123908, 0.000296, 1.95165], [2.638092, 2.762296, 1.95165], [1.380011, 1.382032, 3.991503], [4.142011, 1.379968, 3.815095], [1.381989, 4.144032, 3.991503], [4.143989, 4.141968, 3.815095], [5.400092, -0.000296, 5.854949], [2.885908, 2.761704, 5.854949], [0.0, -0.0, -0.0], [2.762, 2.762, -0.0], [0.0, -0.0, 3.903299], [2.762, 2.762, 3.903299], [2.764419, -0.000317, 1.95165], [-0.002419, 2.761683, 1.95165], [2.759581, 0.000317, 5.854949], [0.002419, 2.762317, 5.854949]]}}, {"material": "YScO₃", "is_an_ordered_model_of_an_alloy": false, "strains_along_the_cell_vectors_in_the_plane_percent": [-0.9, -0.9], "principal_strains_in_the_plane_percent": [-0.9, -0.9], "strain_along_the_growth_percent": 1.2, "mean_bonds_A": {"Sc–O": 2.094}, "mean_B_O_B_angles_degrees": {"in the plane": 141.0, "across the plane": 137.8}, "electronic_permittivity_r2scan": 4.34, "share_of_exact_exchange": 0.23, "orbitals_of_the_edges_r2scan": {"valence": {"O 2p": 0.965, "Y 4p": 0.006, "Y 4d": 0.026}, "conduction": {"O 2p": 0.058, "Sc 3d": 0.841, "Y 4d": 0.101}}, "gap_eV": {"r²SCAN": 5.015, "HSE06": 6.294, "dielectric-dependent hybrid": 6.843, "that hybrid with spin–orbit coupling": 6.835}, "structure_before_relaxing_A": {"symbols": ["O", "O", "O", "O", "O", "O", "O", "O", "O", "O", "O", "O", "Sc", "Sc", "Sc", "Sc", "Y", "Y", "Y", "Y"], "cell": [[5.524, 0.0, 0.0], [0.0, 5.524, 0.0], [0.0, 0.0, 7.925734]], "positions": [[1.2429, 1.5191, -0.198139], [4.0049, 1.2429, 0.198139], [1.5191, 4.2811, -0.198139], [4.2811, 4.0049, 0.198139], [0.276206, 0.0, 1.981434], [2.485794, 2.762, 1.981434], [1.2429, 1.5191, 4.161006], [4.0049, 1.2429, 3.764728], [1.5191, 4.2811, 4.161006], [4.2811, 4.0049, 3.764728], [-0.276206, 0.0, 5.944301], [3.038206, 2.762, 5.944301], [0.0, 0.0, 0.0], [2.762, 2.762, 0.0], [0.0, 0.0, 3.962867], [2.762, 2.762, 3.962867], [2.762, 0.0, 1.981434], [0.0, 2.762, 1.981434], [2.762, 0.0, 5.944301], [0.0, 2.762, 5.944301]]}, "structure_after_relaxing_A": {"symbols": ["O", "O", "O", "O", "O", "O", "O", "O", "O", "O", "O", "O", "Sc", "Sc", "Sc", "Sc", "Y", "Y", "Y", "Y"], "cell": [[5.524, 0.0, 0.0], [0.0, 5.524, 0.0], [0.0, 0.0, 7.977825]], "positions": [[1.083969, 1.679674, 7.428888], [3.845969, 1.082326, 0.548937], [1.678031, 4.441674, 7.428888], [4.440031, 3.844326, 0.548937], [0.709903, 0.29932, 1.994456], [2.052097, 3.06132, 1.994456], [1.083969, 1.679674, 4.537849], [3.845969, 1.082326, 3.439976], [1.678031, 4.441674, 4.537849], [4.440031, 3.844326, 3.439976], [4.814097, -0.29932, 5.983369], [3.471903, 2.46268, 5.983369], [-0.0, 0.0, 0.0], [2.762, 2.762, 0.0], [0.0, -0.0, 3.988913], [2.762, 2.762, 3.988913], [2.865009, -0.308366, 1.994456], [-0.103009, 2.453634, 1.994456], [2.658991, 0.308366, 5.983369], [0.103009, 3.070366, 5.983369]]}}], "superlattice": {"thicknesses_A": {"SrTiO₃": 21.5, "YScO₃": 25.9}, "atoms_held": [1, 3, 6, 8, 11, 14, 17, 20, 23, 26, 29, 31, 34, 36, 39, 42, 45, 48, 51, 53, 56, 59, 63, 66, 70, 73, 76, 79, 82, 85, 89, 92, 95, 98, 102, 105, 108, 111, 115, 118], "structure_before_relaxing_A": {"symbols": ["O", "O", "O", "O", "O", "O", "O", "O", "O", "O", "O", "O", "O", "O", "O", "O", "O", "O", "O", "O", "O", "O", "O", "O", "O", "O", "O", "O", "O", "O", "O", "O", "O", "Ti", "Ti", "Ti", "Ti", "Ti", "Ti", "Ti", "Ti", "Ti", "Ti", "Ti", "Sr", "Sr", "Sr", "Sr", "Sr", "Sr", "Sr", "Sr", "Sr", "Sr", "Sr", "O", "O", "O", "O", "O", "O", "O", "O", "O", "O", "O", "O", "O", "O", "O", "O", "O", "O", "O", "O", "O", "O", "O", "O", "O", "O", "O", "O", "O", "O", "O", "O", "O", "O", "O", "O", "O", "O", "O", "Sc", "Sc", "Sc", "Sc", "Sc", "Sc", "Sc", "Sc", "Sc", "Sc", "Sc", "Sc", "Sc", "Y", "Y", "Y", "Y", "Y", "Y", "Y", "Y", "Y", "Y", "Y", "Y", "Y"], "cell": [[5.524, 0.0, 0.0], [0.0, 5.524, 0.0], [0.0, 0.0, 47.396076]], "positions": [[1.380011, 1.382032, 47.307872], [1.380011, 1.382032, 7.718395], [1.380011, 1.382032, 15.524993], [4.142011, 1.379968, 7.894802], [4.142011, 1.379968, 15.7014], [1.381989, 4.144032, 47.307872], [1.381989, 4.144032, 7.718395], [1.381989, 4.144032, 15.524993], [4.143989, 4.141968, 7.894802], [4.143989, 4.141968, 15.7014], [0.123908, 0.000296, 1.95165], [0.123908, 0.000296, 9.758248], [0.123908, 0.000296, 17.564846], [2.638092, 2.762296, 1.95165], [2.638092, 2.762296, 9.758248], [2.638092, 2.762296, 17.564846], [1.380011, 1.382032, 3.991503], [1.380011, 1.382032, 11.798101], [1.380011, 1.382032, 19.604699], [4.142011, 1.379968, 3.815095], [4.142011, 1.379968, 11.621693], [4.142011, 1.379968, 19.428291], [1.381989, 4.144032, 3.991503], [1.381989, 4.144032, 11.798101], [1.381989, 4.144032, 19.604699], [4.143989, 4.141968, 3.815095], [4.143989, 4.141968, 11.621693], [4.143989, 4.141968, 19.428291], [5.400092, 5.523704, 5.854949], [5.400092, 5.523704, 13.661547], [2.885908, 2.761704, 5.854949], [2.885908, 2.761704, 13.661547], [2.885908, 2.761704, 21.468145], [0.0, 0.0, -0.0], [0.0, 0.0, 7.806598], [0.0, 0.0, 15.613196], [2.762, 2.762, 7.806598], [2.762, 2.762, 15.613196], [0.0, 0.0, 3.903299], [0.0, 0.0, 11.709897], [0.0, 0.0, 19.516495], [2.762, 2.762, 3.903299], [2.762, 2.762, 11.709897], [2.762, 2.762, 19.516495], [2.764419, 5.523683, 1.95165], [2.764419, 5.523683, 9.758248], [2.764419, 5.523683, 17.564846], [5.521581, 2.761683, 1.95165], [5.521581, 2.761683, 9.758248], [5.521581, 2.761683, 17.564846], [2.759581, 0.000317, 5.854949], [2.759581, 0.000317, 13.661547], [0.002419, 2.762317, 5.854949], [0.002419, 2.762317, 13.661547], [0.002419, 2.762317, 21.468145], [1.083969, 1.679674, 22.913664], [1.083969, 1.679674, 30.891489], [1.083969, 1.679674, 38.869314], [3.845969, 1.082326, 24.011538], [3.845969, 1.082326, 31.989363], [3.845969, 1.082326, 39.967188], [3.845969, 1.082326, 0.548937], [1.678031, 4.441674, 22.913664], [1.678031, 4.441674, 30.891489], [1.678031, 4.441674, 38.869314], [4.440031, 3.844326, 24.011538], [4.440031, 3.844326, 31.989363], [4.440031, 3.844326, 39.967188], [4.440031, 3.844326, 0.548937], [0.709903, 0.29932, 25.457057], [0.709903, 0.29932, 33.434882], [0.709903, 0.29932, 41.412707], [2.052097, 3.06132, 25.457057], [2.052097, 3.06132, 33.434882], [2.052097, 3.06132, 41.412707], [1.083969, 1.679674, 28.00045], [1.083969, 1.679674, 35.978275], [1.083969, 1.679674, 43.9561], [3.845969, 1.082326, 26.902577], [3.845969, 1.082326, 34.880402], [3.845969, 1.082326, 42.858227], [1.678031, 4.441674, 28.00045], [1.678031, 4.441674, 35.978275], [1.678031, 4.441674, 43.9561], [4.440031, 3.844326, 26.902577], [4.440031, 3.844326, 34.880402], [4.440031, 3.844326, 42.858227], [4.814097, 5.22468, 21.468145], [4.814097, 5.22468, 29.44597], [4.814097, 5.22468, 37.423795], [4.814097, 5.22468, 45.40162], [3.471903, 2.46268, 29.44597], [3.471903, 2.46268, 37.423795], [3.471903, 2.46268, 45.40162], [0.0, 0.0, 23.462601], [0.0, 0.0, 31.440426], [0.0, 0.0, 39.418251], [2.762, 2.762, 23.462601], [2.762, 2.762, 31.440426], [2.762, 2.762, 39.418251], [2.762, 2.762, -0.0], [0.0, 0.0, 27.451514], [0.0, 0.0, 35.429339], [0.0, 0.0, 43.407164], [2.762, 2.762, 27.451514], [2.762, 2.762, 35.429339], [2.762, 2.762, 43.407164], [2.865009, 5.215634, 25.457057], [2.865009, 5.215634, 33.434882], [2.865009, 5.215634, 41.412707], [5.420991, 2.453634, 25.457057], [5.420991, 2.453634, 33.434882], [5.420991, 2.453634, 41.412707], [2.658991, 0.308366, 21.468145], [2.658991, 0.308366, 29.44597], [2.658991, 0.308366, 37.423795], [2.658991, 0.308366, 45.40162], [0.103009, 3.070366, 29.44597], [0.103009, 3.070366, 37.423795], [0.103009, 3.070366, 45.40162]]}, "structure_after_relaxing_A": {"symbols": ["O", "O", "O", "O", "O", "O", "O", "O", "O", "O", "O", "O", "O", "O", "O", "O", "O", "O", "O", "O", "O", "O", "O", "O", "O", "O", "O", "O", "O", "O", "O", "O", "O", "Ti", "Ti", "Ti", "Ti", "Ti", "Ti", "Ti", "Ti", "Ti", "Ti", "Ti", "Sr", "Sr", "Sr", "Sr", "Sr", "Sr", "Sr", "Sr", "Sr", "Sr", "Sr", "O", "O", "O", "O", "O", "O", "O", "O", "O", "O", "O", "O", "O", "O", "O", "O", "O", "O", "O", "O", "O", "O", "O", "O", "O", "O", "O", "O", "O", "O", "O", "O", "O", "O", "O", "O", "O", "O", "O", "Sc", "Sc", "Sc", "Sc", "Sc", "Sc", "Sc", "Sc", "Sc", "Sc", "Sc", "Sc", "Sc", "Y", "Y", "Y", "Y", "Y", "Y", "Y", "Y", "Y", "Y", "Y", "Y", "Y"], "cell": [[5.524, 0.0, 0.0], [0.0, 5.524, 0.0], [0.0, 0.0, 47.396076]], "positions": [[1.084737, 1.556401, 46.924061], [1.380011, 1.382032, 7.718395], [1.395865, 1.365937, 15.504123], [4.142011, 1.379968, 7.894802], [4.151257, 1.397135, 15.730666], [1.58983, 4.414419, 46.907615], [1.381989, 4.144032, 7.718395], [1.358611, 4.125255, 15.488394], [4.143989, 4.141968, 7.894802], [4.123912, 4.158228, 15.719313], [0.221849, 0.03089, 1.910973], [0.123908, 0.000296, 9.758248], [0.208215, -0.009684, 17.565061], [2.550023, 2.788472, 1.991144], [2.638092, 2.762296, 9.758248], [2.537354, 2.79598, 17.574384], [1.389468, 1.364175, 4.03625], [1.380011, 1.382032, 11.798101], [1.264406, 1.474584, 19.757917], [4.142302, 1.369276, 3.797025], [4.142011, 1.379968, 11.621693], [4.007844, 1.227574, 19.266301], [1.369535, 4.137319, 4.036097], [1.381989, 4.144032, 11.798101], [1.624477, 4.352967, 19.839113], [4.154106, 4.138807, 3.796267], [4.143989, 4.141968, 11.621693], [4.324073, 3.977524, 19.286122], [5.382155, 5.525901, 5.854866], [5.400092, 5.523704, 13.661547], [2.902705, 2.766489, 5.865302], [2.885908, 2.761704, 13.661547], [3.170275, 2.573071, 21.373332], [-0.113221, 0.011826, -0.057163], [0.0, 0.0, 7.806598], [-0.000454, -0.013977, 15.623413], [2.762, 2.762, 7.806598], [2.745439, 2.755547, 15.617393], [0.003324, -0.066754, 3.906126], [0.0, 0.0, 11.709897], [-0.079759, 0.112442, 19.546453], [2.749876, 2.693743, 3.894315], [2.762, 2.762, 11.709897], [2.825045, 2.900787, 19.541553], [2.741328, 5.448701, 2.044112], [2.764419, 5.523683, 9.758248], [2.738338, 5.522538, 17.514853], [5.531769, 2.678484, 2.036911], [5.521581, 2.761683, 9.758248], [5.522949, 2.74037, 17.494456], [2.761466, -0.025421, 5.87619], [2.759581, 0.000317, 13.661547], [-0.002626, 2.737028, 5.874769], [0.002419, 2.762317, 13.661547], [0.062813, 2.976152, 21.445254], [1.237738, 1.583059, 22.966416], [1.083969, 1.679674, 30.891489], [1.087278, 1.678316, 38.862376], [3.957938, 1.137239, 23.964388], [3.845969, 1.082326, 31.989363], [3.852423, 1.0957, 39.968077], [3.857385, 0.986988, 0.158013], [1.816961, 4.508849, 22.958944], [1.678031, 4.441674, 30.891489], [1.670724, 4.440116, 38.861162], [4.481193, 3.8644, 23.984386], [4.440031, 3.844326, 31.989363], [4.427651, 3.860316, 39.975133], [4.554685, 3.827052, 0.147425], [0.745169, 0.298223, 25.473699], [0.709903, 0.29932, 33.434882], [0.726474, 0.315258, 41.413613], [2.062818, 3.0835, 25.451223], [2.052097, 3.06132, 33.434882], [2.03238, 3.074503, 41.408861], [1.09438, 1.681596, 27.999053], [1.083969, 1.679674, 35.978275], [1.086068, 1.677792, 44.000662], [3.866212, 1.106148, 26.860828], [3.845969, 1.082326, 34.880402], [3.866831, 1.105994, 42.841406], [1.663029, 4.429831, 28.028131], [1.678031, 4.441674, 35.978275], [1.676836, 4.444129, 43.986515], [4.433238, 3.86727, 26.876705], [4.440031, 3.844326, 34.880402], [4.424516, 3.87004, 42.862033], [4.962548, 5.479894, 21.407375], [4.810074, 5.228799, 29.442878], [4.814097, 5.22468, 37.423795], [4.884367, 5.288846, 45.402632], [3.477167, 2.463846, 29.439154], [3.471903, 2.46268, 37.423795], [3.424469, 2.494974, 45.35139], [0.100316, -0.012891, 23.490672], [0.0, 0.0, 31.440426], [0.004705, 0.006175, 39.417854], [2.755661, 2.775586, 23.493488], [2.762, 2.762, 31.440426], [2.753784, 2.767339, 39.41815], [2.815316, 2.802007, -0.071776], [0.009527, 0.004832, 27.44871], [0.0, 0.0, 35.429339], [0.025654, 0.008947, 43.394736], [2.767511, 2.777648, 27.445473], [2.762, 2.762, 35.429339], [2.734924, 2.764916, 43.394109], [2.913498, 5.243328, 25.386734], [2.865009, 5.215634, 33.434882], [2.88388, 5.223065, 41.415966], [5.424636, 2.456654, 25.453992], [5.420991, 2.453634, 33.434882], [5.396901, 2.463089, 41.417575], [2.672904, 0.330965, 21.433097], [2.655808, 0.311011, 29.447306], [2.658991, 0.308366, 37.423795], [2.652368, 0.313002, 45.449945], [0.111824, 3.074499, 29.44487], [0.103009, 3.070366, 37.423795], [0.071675, 3.074024, 45.456045]]}}, "run_times": ["r²SCAN relaxation of a strained layer in the DFT code, 2 runs (20 atoms): 23 to 38 s each on 16 vCPUs (AMD EPYC).", "r²SCAN bands and permittivity of a strained layer in the DFT code (20 atoms): 263 s on 16 vCPUs (AMD EPYC).", "r²SCAN, HSE06, dielectric-dependent hybrid and spin–orbit levels of a strained layer in the DFT code, 2 runs (20 atoms): 81 to 94 s each on 16 vCPUs (AMD EPYC).", "r²SCAN relaxation of a strained layer in the DFT code, 2 runs (20 atoms): 95 to 98 s each on 16 vCPUs (Intel Xeon).", "r²SCAN bands and permittivity of a strained layer in the DFT code (20 atoms): 51 s on 16 vCPUs (AMD EPYC).", "r²SCAN relaxation of the superlattice (120 atoms): 322 s on 16 vCPUs (Intel Xeon)."]}